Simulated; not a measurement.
{"formula": "La4Co3RuO12", "space_group": "P-1", "property": "magnetic ground state among collinear orders", "method": {"name": "r²SCAN+U (U = 2.3 eV on Co)", "program": "dft", "known_error": "On oxides and halides with a U in our tests, it told rightly whether a magnet has a net moment or is an antiferromagnet in 158 of 184, missed measured ordered moments by 0.3 μB on average, and gave an order to 10 of 11 that really have none. Its competing phases and elements may have used any of our builds. Put on one zero, their energies agreed within 0.13 meV per atom in nine of ten, but about one magnetic run in fifty ended in another state."}, "notes": ["The moments are spins alone, and a site's is that within a sphere whose radius is about 0.4 of its atom's shortest bond. That holds only a third to three quarters of a 4d or 5d ion's spin.", "A label such as Co1 counts that element's sites, in the structure's order."], "caution": "Some of these results are doubtful; see the notes after them.", "structure": {"cell": {"a": 5.535, "b": 5.58, "c": 7.86, "alpha": 89.83, "beta": 89.7, "gamma": 90.24}, "sites": [["La", "2i", 0.0099, 0.4554, 0.7628], ["La", "2i", 0.4953, 0.9643, 0.7624], ["Co", "1a", 0, 0, 0], ["Co", "1b", 0, 0, 0.5], ["Co", "1e", 0.5, 0.5, 0], ["Ru", "1h", 0.5, 0.5, 0.5], ["O", "2i", 0.077, 0.9836, 0.2435], ["O", "2i", 0.2206, 0.7041, 0.542], ["O", "2i", 0.2067, 0.7206, 0.9617], ["O", "2i", 0.2784, 0.208, 0.9622], ["O", "2i", 0.2983, 0.2189, 0.5443], ["O", "2i", 0.4242, 0.4867, 0.2584]], "relaxed_in": "r²SCAN+U (U = 2.3 eV on Co)", "starting_structure": "a guess, made by putting other elements into another crystal's structure, and relaxing or resizing it with learned potentials"}, "values": {"magnetic_order": "ferromagnetic", "kind_of_order_is_decided_in_this_method": false, "net_moment_μB_per_formula_unit": 9.0, "magnetisation_T": 0.43, "site_moments_μB": {"Co1": 0.17, "Co2": 2.62, "Co3": 2.57, "Ru": 1.58, "O1": 0.04, "O2": 0.16, "O3": 0.03, "O4": 0.03, "O5": 0.15, "O6": 0.14}, "list_of_orders": [{"order": "parallel spins", "energy_meV_per_magnetic_atom": 0}, {"order": "spins opposed in none of the Co2–Ru pairs at 3.92 Å, none of the Co3–Ru pairs at 3.93 Å, half of the Co2–Ru pairs at 3.94 Å and half of the Co2–Co2 pairs at 5.53 Å", "energy_meV_per_magnetic_atom": 1.1}, {"order": "spins opposed in none of the Co2–Ru pairs at 3.92 Å, none of the Co3–Ru pairs at 3.93 Å, all of the Co2–Ru pairs at 3.94 Å and all of the Co2–Co2 pairs at 5.53 Å", "energy_meV_per_magnetic_atom": 6.9}, {"order": "spins opposed in all of the Co2–Ru pairs at 3.92 Å, all of the Co3–Ru pairs at 3.93 Å, all of the Co2–Ru pairs at 3.94 Å and none of the Co2–Co2 pairs at 5.53 Å", "energy_meV_per_magnetic_atom": 7.6}]}, "ground_state": {"method": "r²SCAN+U", "program": "dft", "energy_above_hull_meV_per_atom": 0}, "notes_on_the_results": {"notes": ["By their coarse meshes of k-points, the list's energies can be several meV off.", "The magnetic order is undecided, since the lowest states are too close to rank with confidence. One of them has opposed spins and no net moment, and the values are for another. The pairs that O bridges at over 140° are Co–O–Co at 3.93 Å (155 to 157°); and Co–O–Ru at 3.93 Å (153 to 156°).", "This is the lowest state found from 28 collinear starts. The list's distances and energies, per magnetic atom, are from rougher runs with fewer k-points, on the structure relaxed from parallel spins. With the two compared states relaxed and with the full k-points, the best other state lies within 0.1 meV per magnetic atom of it. The best other state turns over less often than the simplest orders do, as with two layers up and two down, or unevenly, as with one spin in four. Against parallel spins, the lowest of the simplest lies at +4.1 meV per magnetic atom with the full k-points. The gap depends on the order: in r²SCAN+U and on the same k-points, another state, with opposed spins and no net moment, has a gap that is 0.14 eV wider. The list leaves out further states, from +7.1 up. The atoms that count as magnetic here are 2/3 of the Co and all of the Ru.", "The electrons with a U may settle in several states, and this is the lowest that a search found in this cell. A run that starts from free atoms' orbitals, with high parallel spins, ends instead in a metal. That lies 35 meV per atom above the lowest state that a search of the orbitals finds, with both on a starting guess that a learned potential had relaxed and DFT hadn't.", "The crystal has moments on Ru, which has no U, and in our tests on such compounds the gap in r²SCAN+U was typically a third of HSE06's.", "The ground state leaves out spin–orbit coupling, which is strong on Ru, and can change or remove the moments, and with them the order and any gap."]}}